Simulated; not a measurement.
{"formula": "BiOBr", "space_group": "P4/nmm", "property": "relaxed structure and ground state", "method": {"name": "vdW-DF3-opt2", "program": "VASP 6.6.1", "in_general": "The crystal is relaxed with density functional theory in VASP, a plane-wave PAW code, using vdW-DF3-opt2, a nonlocal van der Waals functional, with spin. DFT starts from a learned potential's guess (PET-MAD or PET-OMat) where that lies near the starting structure, and from the starting structure too where the guess goes far. A few collinear magnetic orders are tried wherever a moment survives, and the relaxation keeps the starting symmetry unless such an order lowers it. All this is at 0 K, for perfectly ordered crystals, without zero-point energy, spin–orbit coupling or a Hubbard U. VASP gives the energies, forces and stresses, and our own optimiser moves the atoms and the cell, with the stress corrected for the finite cutoff.", "caveats": ["Spin–orbit coupling, which is left out, may narrow this gap. In our tests on 266 insulators with bismuth, pooled over methods from PBE and r²SCAN to hybrids and G₀W₀, it took 0.45 eV off the gap in the median, and up to 1.7."]}, "values": {"volume_Å3_per_atom": 21.04, "density_g_per_cm3": 8.02, "formation_energy_eV_per_atom": -1.242, "band_gap_eV": 2.1, "least_direct_gap_eV": 2.27, "magnetic_order": "none"}, "structure": {"origin_choice": 2, "cell": {"a": 3.941, "c": 8.127}, "sites": [["Bi", "2c", 0.25, 0.25, 0.1548], ["O", "2a", 0.75, 0.25, 0], ["Br", "2c", 0.25, 0.25, 0.6546]], "relaxed_in": "vdW-DF3-opt2", "starting_structure": "a measured one from the Crystallography Open Database", "before_relaxation": {"space_group": "P4/nmm", "origin_choice": 2, "cell": {"a": 3.916, "c": 8.077}, "sites": [["Bi", "2c", 0.25, 0.25, 0.154], ["O", "2a", 0.75, 0.25, 0], ["Br", "2c", 0.25, 0.25, 0.653]]}}, "measured": ["Measured at an unlisted temperature: a = 3.916 Å and c = 8.077 Å (Wyckoff, Crystal Structures, volume 1, 1963; COD 9009161). The relaxed volume is 1.9% larger. In the measured cell, the relaxed fractional coordinates put every atom within 0.02 Å of its measured place."], "notes_on_the_results": {"notes": ["Relaxed BiOBr: space group P4/nmm, 6 atoms in the primitive cell, 21.04 Å³ per atom, 8.02 g/cm³", "Neighbours: Bi has 4 O at 2.34 Å and 4 Br at 3.19 Å [BiO₄Br₄ square antiprism]. O has 4 Bi at 2.34 Å. Br has 4 Bi at 3.19 Å. The shortest Bi–Bi distance is 3.75 Å.", "The strongest bonds, judged by their lengths, form layers, and the shortest contact between those is Br–Br at 3.75 Å.", "Formation energy: −1.242 eV per atom, from rhombohedral Bi (space group R-3m), O₂ molecules and solid Br₂ (space group Cmce).", "Magnetism: no moments survive from a start with parallel spins.", "Band gap (vdW-DF3-opt2): 2.10 eV, indirect, from a point near k = (0.41, 0, 0.5) to Z. The least direct gap is 2.27 eV, at Z. Spin–orbit coupling, which is left out, may narrow this gap. In our tests on 266 insulators with bismuth, pooled over methods from PBE and r²SCAN to hybrids and G₀W₀, it took 0.45 eV off the gap in the median, and up to 1.7. Here k is in the reciprocal axes of the conventional cell."]}, "run_times": {"this_calculation": ["VASP, vdW-DF3-opt2 single point (6 atoms, 75 k-points, spin-polarised, light settings): 32 s on 16 vCPUs (Intel Xeon).", "The learned potential PET-OMat, finite-difference Hessian to precondition DFT's relaxation, 2 runs (6 atoms): 10 to 12 s each on 4 vCPUs (AMD EPYC).", "VASP, vdW-DF3-opt2 relaxation, 2 runs (6 atoms): 82 s (75 k-points, 4 steps) and 2.1 min (192 k-points, 3 steps) on 16 vCPUs.", "VASP, vdW-DF3-opt2 single point with band energies (6 atoms, 64 k-points, bands at 94 k-points): 72 s on 16 vCPUs (AMD EPYC).", "Together these used 85 vCPU-minutes."]}}